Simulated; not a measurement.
{"formula": "C26H28CoF2N4O10", "space_group": "P-1", "property": "magnetic ordering temperature, exchange couplings and magnons", "method": {"name": "r²SCAN+rVV10 fit to collinear orders' energies, with a classical Monte Carlo", "program": "The DFT code and UppASD 6.0.2", "known_error": "On insulators in our tests, it came within a quarter of the measured ordering temperature for 8 of 17, and was mostly too high."}, "notes": ["These values belong to the calculated collinear order, which may well not be the real one, and another order would have others.", "The couplings are from the energies of collinear orders, with the relaxed crystal held. 14 runs were made, in cells of up to 142 atoms. The k-meshes have 12 points.", "The model leaves out anisotropy, which can hold a collinear order against a small gain.", "The Curie–Weiss temperature is much rougher than an ordering temperature, and can have the wrong sign where couplings compete.", "A coupling's neighbours are the number of such pairs that an atom of its first site has, on average.", "With the same couplings, quantum spins S would have mean-field and Curie–Weiss temperatures (S + 1)/S times as large as these classical ones.", "The remaining notes are on the crystal's structure and ground state.", "Without a U, the gap in r²SCAN+rVV10 of a compound with moments on an open d shell can be several times too narrow.", "r²SCAN+rVV10 can choose the wrong magnetic order, or give one to a crystal that really has none."], "caution": "Some of these results are doubtful; see the notes after them.", "values": {"curie_temperature_K": null, "mean_field_temperature_K": null, "curie_weiss_temperature_K": -0.12, "model_keeps_the_order": false, "magnon_bandwidth_meV": null, "mean_spins_with_what_they_induce_μB": {"Co": 3.0}, "chief_couplings": [{"pair": "Co–Co", "distance_Å": 7.16, "neighbours": 4, "J_meV": 0.0}, {"pair": "Co–Co", "distance_Å": 7.56, "neighbours": 2, "J_meV": -0.01}]}, "structure": {"cell": {"a": 7.164, "b": 7.157, "c": 14.401, "alpha": 81.41, "beta": 77.01, "gamma": 63.77}, "sites": [["N", "2i", 0.0585, 0.9406, 0.1411], ["N", "2i", 0.4489, 0.9439, 0.6278], ["H", "2i", 0.0324, 0.3395, 0.9369], ["H", "2i", 0.1366, 0.9198, 0.4003], ["H", "2i", 0.1371, 0.5846, 0.8614], ["H", "2i", 0.1495, 0.5085, 0.5241], ["H", "2i", 0.1876, 0.2624, 0.0071], ["H", "2i", 0.2445, 0.0235, 0.8029], ["H", "2i", 0.3013, 0.6174, 0.9982], ["H", "2i", 0.3688, 0.898, 0.0972], ["H", "2i", 0.4333, 0.8826, 0.2613], ["H", "2i", 0.4034, 0.7281, 0.9077], ["H", "2i", 0.4595, 0.5336, 0.7426], ["H", "2i", 0.4699, 0.4939, 0.5741], ["H", "2i", 0.4276, 0.0746, 0.428], ["H", "2i", 0.484, 0.8634, 0.6905], ["Co", "1a", 0, 0, 0], ["C", "2i", 0.0281, 0.4462, 0.3343], ["C", "2i", 0.0393, 0.425, 0.2383], ["C", "2i", 0.0765, 0.048, 0.6907], ["C", "2i", 0.1175, 0.9235, 0.3273], ["C", "2i", 0.0982, 0.0417, 0.7848], ["C", "2i", 0.1421, 0.5644, 0.7877], ["C", "2i", 0.1507, 0.5256, 0.5973], ["C", "2i", 0.233, 0.3863, 0.1638], ["C", "2i", 0.2452, 0.9131, 0.159], ["C", "2i", 0.253, 0.0278, 0.6086], ["C", "2i", 0.2804, 0.9039, 0.2506], ["C", "2i", 0.323, 0.5367, 0.7209], ["C", "2i", 0.3272, 0.5167, 0.6259], ["O", "2i", 0.1446, 0.2113, 0.96], ["O", "2i", 0.2036, 0.4447, 0.0781], ["O", "2i", 0.2121, 0.0911, 0.5274], ["O", "2i", 0.285, 0.7498, 0.9631], ["O", "2i", 0.4124, 0.2957, 0.1867], ["F", "2i", 0.1948, 0.4467, 0.3627]], "relaxed_in": "r²SCAN+rVV10", "starting_structure": "a measured one from the Crystallography Open Database"}, "ground_state": {"method": "r²SCAN+rVV10", "program": "dft", "energy_above_hull_meV_per_atom": 189, "magnetic_order": "ferromagnetic", "kind_of_order_is_decided_in_this_method": false}, "notes_on_the_results": {"notes": ["They are fitted to E = −Σ J e·e over pairs of unit vectors, so a positive J favours parallel spins. There are 4 couplings, out to 14.4 Å, which take in those of longer bonds. Of the couplings, 1 is too small to tell from none, and taken as none. The fit misses the energies by 0.00 meV per spin, where those energies span 0.03 meV per spin.", "All of one atom's couplings add up to: Co −0.03 meV.", "Cooled in UppASD, the model ends in a spiral or canted state, 0.03 meV per spin below this order. In that state the Co–Co pairs at 7.16 Å that are parallel in this order have a mean cosine of −0.08, and the Co–Co pairs at 7.56 Å that are parallel in this order have a mean cosine of −0.98.", "In a classical Monte Carlo (UppASD) the cooled state orders at 0.01 K, against 0.10 K in mean field. Since that state isn't the collinear order that was calculated, neither of its temperatures is given as a value. In two directions or three the order has next to no stiffness against a slow twist, since its couplings are weak there, or cancel. The Monte Carlo's figure then rests on what little holds the order together, and on the shape of the sample that was simulated, so it isn't given as a value. Whether and where the real crystal orders would also depend on quantum fluctuations and on the anisotropy, which is left out.", "The remaining notes are on the crystal's structure and ground state.", "Its volume ends 6% smaller than in the measured structure from which it began. The calculation leaves out thermal and zero-point expansion.", "The magnetic order is undecided, since the lowest states are too close to rank with confidence. The spins lie 7.2 Å or more apart and hardly couple, so they would be paramagnetic at all but the lowest temperatures."]}, "run_times": {"this_property": ["r²SCAN+rVV10 single point, 14 runs (142 atoms, 12 k-points, spin-polarised): 35 to 66 s each on 16 vCPUs (Intel Xeon), summing to 11 min.", "UppASD, classical Heisenberg Monte Carlo temperature scan with the model's ground state (1 spin and 3 couplings per cell, supercells of some thousands of spins): 42 s on 16 vCPUs (AMD EPYC).", "Together these used 3.2 vCPU-hours."]}}